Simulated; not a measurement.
{"formula": "CuCdCl4·4H2O", "space_group": "P-1", "property": "effective masses", "method": {"name": "r²SCAN+rVV10 without spin–orbit coupling or phonons, as the bare bands' conductivity masses, averaged over each edge's carriers at 300 K", "program": "The DFT code and BoltzTraP2 26.3.1", "known_error": "We have no test on magnets or on bands as narrow as its electrons' and holes', whose masses depend strongly on the functional, and whose real carriers often hop as small polarons."}, "notes": ["A carrier's mass is the harmonic mean over directions.", "The distance to the next band is the least at one k-point, among the states within 0.1 eV of the edge.", "The moments are held in their order, which a real crystal may have lost at 300 K. Another order, even of nearly the same energy, can halve or double a heavy mass.", "Values are capped at 50 mₑ. A heavier mass is only rough, and the interpolation's noise can make it far too light.", "The remaining notes are on the crystal's structure and ground state.", "Without a U, the gap in r²SCAN+rVV10 of a compound with moments on an open d shell can be several times too narrow.", "r²SCAN+rVV10 can choose the wrong magnetic order, or give one to a crystal that really has none."], "caution": "Some of these results are doubtful; see the notes after them.", "values": {"electron_mass_mₑ": "over 50", "electron_masses_by_direction_mₑ": {"at 10° from a": "over 50", "at 9° from [1−11]": "over 50", "at 22° from [1−1−1]": "over 50"}, "electron_mass_within_layers_mₑ": "over 50", "electron_density_of_states_mass_mₑ": 20, "effective_density_of_conduction_states_at_300_K_per_cm3": 2.3e+21, "distance_to_the_next_conduction_band_of_its_spin_eV": 2.36, "hole_mass_mₑ": 3.8, "hole_masses_by_direction_mₑ": {"along a": 1.3, "across that direction": "over 50"}, "hole_mass_within_layers_mₑ": 2.5, "hole_density_of_states_mass_mₑ": 6.0, "effective_density_of_valence_states_at_300_K_per_cm3": 3.7e+20, "distance_to_the_next_valence_band_of_its_spin_eV": 0.16}, "structure": {"cell": {"a": 3.864, "b": 6.946, "c": 8.583, "alpha": 87.95, "beta": 83.01, "gamma": 74.74}, "sites": [["Cu", "1a", 0, 0, 0], ["Cd", "1f", 0.5, 0, 0.5], ["O", "2i", 0.1288, 0.7186, 0.9551], ["O", "2i", 0.2679, 0.494, 0.2092], ["H", "2i", 0.1098, 0.4097, 0.2459], ["H", "2i", 0.1531, 0.6399, 0.0541], ["H", "2i", 0.3542, 0.6634, 0.8853], ["H", "2i", 0.278, 0.5694, 0.3016], ["Cl", "2i", 0.1277, 0.737, 0.53], ["Cl", "2i", 0.4345, 0.0595, 0.8063]], "relaxed_in": "r²SCAN+rVV10", "starting_structure": "a measured one from the Crystallography Open Database"}, "ground_state": {"method": "r²SCAN+rVV10", "program": "dft", "energy_above_hull_meV_per_atom": 0, "magnetic_order": "antiferromagnetic", "kind_of_order_is_decided_in_this_method": false}, "notes_on_the_results": {"notes": ["Electrons: 56 mₑ at 10° from a, 270 at 9° from [1−11] and 640 at 22° from [1−1−1], with a harmonic mean of 130. Within the layers the mass runs from 56 mₑ at 9° from a to 320 at 2° from c, with a harmonic mean of 95. Their density-of-states mass, with all bands and valleys, is 20.1 mₑ. At the edge's own wavevector, the next band of its spin lies 2.86 eV higher. Among the states within 0.1 eV of the edge, that vertical distance falls to about 2.36 eV.", "Holes: 1.26 mₑ along a and over 170 across that direction, with a harmonic mean of 3.76. Within the layers the mass runs from 1.26 mₑ along a to over 170 normal to the ab plane, with a harmonic mean of 2.51, or 2.47 with the heavier counted as 50. Their density-of-states mass, with all bands and valleys, is 5.98 mₑ. At the edge's own wavevector, the next band of its spin lies 0.23 eV lower. Among the states within 0.1 eV of the edge, that vertical distance falls to about 0.16 eV.", "HSE06 puts a band edge in another valley, so the masses may differ from these.", "The gap of these bands, 1.49 eV, is well under HSE06's, 3.56, but HSE06 can overstate the gaps of such compounds, so either may be the nearer.", "The magnetic cell is twice as large as the crystal's primitive cell. That folds the bands, so the next band can be the same one, brought from another wavevector.", "The remaining notes are on the crystal's structure and ground state.", "The magnetic order is undecided, since the lowest states are too close to rank with confidence.", "The gap depends on the order: in r²SCAN+rVV10 and on the same k-points, another state, with a net moment of 1.0 μB per formula unit, has a gap that is 0.07 eV narrower."]}, "run_times": {"this_property": ["r²SCAN+rVV10 single point with band energies, 6 runs (36 atoms, 96 k-points, spin-polarised): from 21 s (bands at 1 k-point) to 78 s (bands at 281 k-points) on 16 vCPUs (AMD EPYC), summing to 5.8 min.", "BoltzTraP2, band interpolation and Boltzmann transport (36 atoms, 6 bands, 586 irreducible k-points): 10 s on 4 vCPUs (AMD EPYC).", "Together these used 93 vCPU-minutes."]}}